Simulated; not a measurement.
{"material": "amorphous Ca₀.₇Si₀.₃O₁.₃ on InP", "family": "amorphous insulators on silicon, germanium and other cubic channels", "design": {"channel": "InP", "host": "Ca", "guest": "Si", "share": 0.3, "nitrogen": 0}, "what": "one periodic stack of amorphous Ca₀.₇Si₀.₃O₁.₃ and InP(001), with two interfaces", "formula": "Ca47In48O99P40Si20", "method": "A stack is periodic, with two abrupt interfaces on InP(001), and has no native oxide, interlayer, hydrogen or fixed charge. Both of the channel's faces end in In. The insulator has just enough extra anions to take the electrons of the faces' cut bonds. The insulator was melted and quenched between the faces by the learned potential PET-MAD, with every mass set to 25 u, under restraints that keep the channel whole, its back bonds free of anions, the anions apart and the film unpolarised. Then r²SCAN relaxed it for up to about eight steps at one k-point, with the channel's inner planes held, and lined up the two sides by the potentials at their atoms. The insulator's edges are medians over 6 cells of the glass alone, which PET-MAD quenched and r²SCAN relaxed. They are from PBE0 with 1/ε∞ of exact exchange, in one snapshot of PET-MAD's zero-point and 300 K vibrations. The channel's edges are HSE06's at r²SCAN's lattice, with the valence edge raised as spin–orbit coupling raises r²SCAN's. The code is our DFT code, but for the channel's lattice and spin–orbit shift and the glass's ε∞, which are VASP's.", "check_against_measurements": {"summary": "This method failed its check, against internal photoemission from one group on 12 channels and photoemission from seven groups on silicon. Between channels, a change in the insulator's conduction edge over the channel's valence edge was 0.68 eV off (root mean square), where 0.5 was allowed and predicting no change gives 0.70. A change of insulator was 0.69 eV off for electrons, against 0.64, and 0.87 for holes, against 0.92. Without silica, both were about twice as far off as predicting no change. Against internal photoemission, the conduction edges of insulators other than silica lay 0.5 eV too low on silicon, on average, and 0.5 eV too high on germanium. Barriers for holes were 0.7 eV too high on average, and Al₂O₃'s and HfO₂'s on silicon 0.9 to 2.3 eV too high. Nine of the alloy channels weren't compared, SiGe among them. The channel's gap, which the barrier for electrons subtracts, is unchecked, as are the density, the permittivity and the bonds.", "properties": {}}, "caveats": ["The potential feels no long-range field, and it sets where the ions near the interface end up, and so the interface's dipole. Melting eight pairs again in r²SCAN moved their mean barriers by up to 0.7 eV, and the standard errors leave that out.", "A stack has a gap if r²SCAN gives it over 0.3 eV at its one k-point. The others are averaged in, and the mean is unsound if they are the majority.", "By our own rule, a cell is partly crystallised if its cations' strongest Bragg peak is over half a perfect crystal's. Glassy ones have 0.15 to 0.4 of it, and some lie between.", "The hybrid's gaps of these glasses can miss those of real films by about 2 eV either way. Silica's is 9.9 eV against a measured 8.9 (Afanas'ev and Stesmans, 2000)."], "this_stack": {"electron_barrier_ev": 2.953, "hole_barrier_ev": 2.054, "r2scan_gap_at_one_k_point_ev": 1.732}, "mean_of_all_stacks": {"electron_barrier_ev": 2.895, "hole_barrier_ev": 2.113, "percent_with_a_gap": 90.0}, "partly_crystallised": false, "strongest_bragg_peak_of_the_cations": 0.159, "mean_atom_of_the_channel_faces": {"bonds_to_insulator_anions": 2.062, "bonds_to_insulator_cations": 0.125, "bonds_along_the_face": 0.0, "share_with_under_four_bonds": 0.0}, "largest_force_left_ev_angstrom": 0.045, "quench_ps": 13.8, "structure_from_learned_potential": {"lattice_angstrom": [[11.81, 0.0, 0.0], [0.0, 11.81, 0.0], [0.0, 0.0, 35.118]], "sites_fractional": [["In", 0.0703, 0.968, 0.4394], ["In", 0.2462, 0.2192, 0.4281], ["In", 0.0103, 0.5187, 0.4171], ["In", 0.2376, 0.7473, 0.4147], ["In", 0.5413, 0.0063, 0.4226], ["In", 0.7497, 0.2321, 0.4174], ["In", 0.5054, 0.4981, 0.4122], ["In", 0.7173, 0.7194, 0.4226], ["P", 0.1279, 0.3622, 0.384], ["P", 0.3852, 0.1168, 0.3832], ["P", 0.1221, 0.8825, 0.3752], ["P", 0.3794, 0.6316, 0.3764], ["P", 0.6285, 0.3635, 0.3771], ["P", 0.8894, 0.1071, 0.3825], ["P", 0.6395, 0.8712, 0.3774], ["P", 0.8675, 0.6261, 0.3784], ["In", 0.996, 0.2437, 0.3394], ["In", 0.2549, 0.0048, 0.3364], ["In", 0.995, 0.7504, 0.336], ["In", 0.2472, 0.4953, 0.3386], ["In", 0.495, 0.2447, 0.3361], ["In", 0.7619, 0.005, 0.3369], ["In", 0.5049, 0.7565, 0.3356], ["In", 0.7501, 0.498, 0.3355], ["P", 0.125, 0.125, 0.2943], ["P", 0.375, 0.375, 0.2943], ["P", 0.125, 0.625, 0.2943], ["P", 0.375, 0.875, 0.2943], ["P", 0.625, 0.125, 0.2943], ["P", 0.875, 0.375, 0.2943], ["P", 0.625, 0.625, 0.2943], ["P", 0.875, 0.875, 0.2943], ["In", 0.0, 0.0, 0.2522], ["In", 0.25, 0.25, 0.2522], ["In", 0.0, 0.5, 0.2522], ["In", 0.25, 0.75, 0.2522], ["In", 0.5, 0.0, 0.2522], ["In", 0.75, 0.25, 0.2522], ["In", 0.5, 0.5, 0.2522], ["In", 0.75, 0.75, 0.2522], ["P", 0.125, 0.375, 0.2102], ["P", 0.375, 0.125, 0.2102], ["P", 0.125, 0.875, 0.2102], ["P", 0.375, 0.625, 0.2102], ["P", 0.625, 0.375, 0.2102], ["P", 0.875, 0.125, 0.2102], ["P", 0.625, 0.875, 0.2102], ["P", 0.875, 0.625, 0.2102], ["In", 0.0, 0.25, 0.1681], ["In", 0.25, 0.0, 0.1681], ["In", 0.0, 0.75, 0.1681], ["In", 0.25, 0.5, 0.1681], ["In", 0.5, 0.25, 0.1681], ["In", 0.75, 0.0, 0.1681], ["In", 0.5, 0.75, 0.1681], ["In", 0.75, 0.5, 0.1681], ["P", 0.125, 0.125, 0.1261], ["P", 0.375, 0.375, 0.1261], ["P", 0.125, 0.625, 0.1261], ["P", 0.375, 0.875, 0.1261], ["P", 0.625, 0.125, 0.1261], ["P", 0.875, 0.375, 0.1261], ["P", 0.625, 0.625, 0.1261], ["P", 0.875, 0.875, 0.1261], ["In", 0.0065, 0.9961, 0.0843], ["In", 0.2527, 0.2491, 0.0837], ["In", 0.9993, 0.5017, 0.0825], ["In", 0.2528, 0.7448, 0.0823], ["In", 0.5, 0.9979, 0.0845], ["In", 0.7543, 0.2512, 0.0852], ["In", 0.5005, 0.4964, 0.0853], ["In", 0.7561, 0.7472, 0.0833], ["P", 0.1254, 0.3727, 0.0424], ["P", 0.38, 0.1245, 0.0409], ["P", 0.1348, 0.8786, 0.0399], ["P", 0.3666, 0.6025, 0.0416], ["P", 0.6386, 0.3867, 0.0442], ["P", 0.8846, 0.1293, 0.0447], ["P", 0.6263, 0.8727, 0.044], ["P", 0.8847, 0.6314, 0.0357], ["In", 0.0198, 0.234, 0.0009], ["In", 0.2517, 0.01, 0.9958], ["In", 0.9896, 0.7882, 0.996], ["In", 0.2403, 0.4848, 0.9941], ["In", 0.5353, 0.2332, 0.008], ["In", 0.7515, 0.0093, 0.0069], ["In", 0.5074, 0.725, 0.0086], ["In", 0.7298, 0.5279, 0.9968], ["O", 0.0703, 0.0051, 0.7431], ["Si", 0.9153, 0.6707, 0.657], ["O", 0.9491, 0.5345, 0.4724], ["O", 0.4749, 0.0015, 0.528], ["Ca", 0.6187, 0.655, 0.7555], ["Ca", 0.0075, 0.8892, 0.6595], ["O", 0.3769, 0.8008, 0.9054], ["O", 0.2913, 0.2487, 0.5753], ["Ca", 0.8296, 0.7467, 0.8479], ["O", 0.9481, 0.776, 0.5288], ["O", 0.3046, 0.9631, 0.7033], ["O", 0.8339, 0.9049, 0.8065], ["O", 0.238, 0.7229, 0.7999], ["O", 0.6579, 0.1352, 0.9814], ["Si", 0.3126, 0.7159, 0.5483], ["O", 0.3864, 0.4293, 0.5262], ["O", 0.6472, 0.0125, 0.8661], ["Si", 0.1092, 0.1245, 0.762], ["O", 0.3111, 0.3461, 0.9638], ["O", 0.8222, 0.3244, 0.6027], ["O", 0.9503, 0.648, 0.8987], ["O", 0.1899, 0.3634, 0.4927], ["Ca", 0.7043, 0.8626, 0.6885], ["Ca", 0.7123, 0.8196, 0.9402], ["Ca", 0.8067, 0.8222, 0.5865], ["Si", 0.0231, 0.7621, 0.9002], ["Ca", 0.8255, 0.1112, 0.4914], ["O", 0.362, 0.506, 0.666], ["Ca", 0.9872, 0.3723, 0.644], ["O", 0.8763, 0.9524, 0.6974], ["O", 0.8609, 0.8985, 0.9765], ["Ca", 0.0988, 0.892, 0.576], ["O", 0.3961, 0.0539, 0.8569], ["Si", 0.7412, 0.1093, 0.8773], ["Si", 0.8637, 0.8503, 0.5011], ["O", 0.6356, 0.6626, 0.9742], ["Ca", 0.9923, 0.3598, 0.4917], ["O", 0.1317, 0.47, 0.6166], ["O", 0.1885, 0.9347, 0.6386], ["O", 0.6818, 0.7284, 0.8885], ["O", 0.574, 0.409, 0.6714], ["O", 0.8869, 0.5364, 0.66], ["O", 0.0719, 0.4397, 0.7038], ["Ca", 0.9208, 0.1264, 0.701], ["Si", 0.5462, 0.4153, 0.8138], ["Ca", 0.441, 0.9459, 0.5881], ["O", 0.855, 0.2745, 0.4603], ["O", 0.3945, 0.2884, 0.6931], ["O", 0.1978, 0.6387, 0.5497], ["O", 0.6136, 0.639, 0.5347], ["O", 0.153, 0.5504, 0.95], ["O", 0.9847, 0.3016, 0.9483], ["O", 0.3864, 0.8238, 0.9824], ["Ca", 0.478, 0.5735, 0.4957], ["O", 0.9732, 0.3924, 0.7681], ["Si", 0.3408, 0.3662, 0.8607], ["Ca", 0.5531, 0.1414, 0.8218], ["O", 0.6222, 0.037, 0.7], ["O", 0.7763, 0.9272, 0.5267], ["O", 0.397, 0.1177, 0.6229], ["Si", 0.2877, 0.8796, 0.6663], ["Ca", 0.9347, 0.1225, 0.592], ["O", 0.5938, 0.583, 0.6094], ["Si", 0.4157, 0.8794, 0.9415], ["O", 0.9456, 0.8654, 0.884], ["O", 0.798, 0.7377, 0.647], ["O", 0.643, 0.3249, 0.801], ["O", 0.7548, 0.1882, 0.7392], ["Ca", 0.3015, 0.5437, 0.7945], ["Ca", 0.9831, 0.0054, 0.9318], ["O", 0.6557, 0.2146, 0.8883], ["O", 0.2251, 0.296, 0.8634], ["Ca", 0.4417, 0.6863, 0.6573], ["O", 0.2082, 0.3997, 0.7637], ["O", 0.0697, 0.8054, 0.9419], ["O", 0.1104, 0.0765, 0.5672], ["O", 0.0137, 0.1819, 0.6467], ["Ca", 0.7735, 0.5495, 0.502], ["Ca", 0.6312, 0.3613, 0.7344], ["O", 0.4356, 0.5185, 0.935], ["O", 0.5286, 0.1721, 0.7508], ["O", 0.3358, 0.9968, 0.942], ["Ca", 0.2931, 0.454, 0.5831], ["O", 0.8206, 0.1407, 0.8413], ["Si", 0.4245, 0.3834, 0.9398], ["Ca", 0.0893, 0.6754, 0.4905], ["Ca", 0.6882, 0.5703, 0.6688], ["Si", 0.5591, 0.6697, 0.5761], ["Si", 0.4131, 0.227, 0.5955], ["O", 0.0097, 0.7444, 0.8056], ["O", 0.6461, 0.1215, 0.455], ["Si", 0.1315, 0.7778, 0.8226], ["O", 0.1181, 0.1074, 0.9744], ["O", 0.3156, 0.4999, 0.8567], ["O", 0.4144, 0.3223, 0.8977], ["Ca", 0.9684, 0.0117, 0.8389], ["O", 0.5881, 0.8038, 0.5819], ["O", 0.6201, 0.5885, 0.4486], ["O", 0.0072, 0.7058, 0.6241], ["Ca", 0.156, 0.2312, 0.9215], ["Ca", 0.9358, 0.8525, 0.749], ["Si", 0.7131, 0.8852, 0.7858], ["O", 0.3841, 0.4477, 0.4535], ["O", 0.9313, 0.94, 0.6042], ["Ca", 0.2441, 0.9174, 0.7607], ["Ca", 0.4436, 0.0874, 0.6856], ["O", 0.1513, 0.1089, 0.4623], ["O", 0.8191, 0.0849, 0.9147], ["O", 0.97, 0.7101, 0.6983], ["Ca", 0.1762, 0.5721, 0.6698], ["O", 0.6545, 0.0105, 0.7759], ["O", 0.3687, 0.7198, 0.5064], ["Ca", 0.2485, 0.9351, 0.883], ["O", 0.2585, 0.7486, 0.6781], ["Ca", 0.5239, 0.1705, 0.5092], ["O", 0.3601, 0.239, 0.4803], ["Ca", 0.6213, 0.5558, 0.9068], ["Ca", 0.5043, 0.1079, 0.9099], ["Ca", 0.0362, 0.5777, 0.5785], ["Si", 0.0875, 0.3689, 0.7436], ["O", 0.7815, 0.7612, 0.4772], ["O", 0.7441, 0.8109, 0.748], ["O", 0.246, 0.1195, 0.7709], ["O", 0.493, 0.4789, 0.7754], ["Ca", 0.1878, 0.1273, 0.6232], ["O", 0.1123, 0.072, 0.8878], ["Si", 0.6449, 0.1017, 0.7396], ["Ca", 0.9718, 0.4926, 0.9357], ["O", 0.5776, 0.4971, 0.8479], ["Ca", 0.1983, 0.1762, 0.5239], ["O", 0.04, 0.1515, 0.8005], ["O", 0.5454, 0.917, 0.9343], ["O", 0.7752, 0.4627, 0.9452], ["Ca", 0.3568, 0.277, 0.7556], ["O", 0.7173, 0.3884, 0.539], ["O", 0.1557, 0.916, 0.8222], ["O", 0.536, 0.3204, 0.9569], ["Ca", 0.9138, 0.5401, 0.7301], ["O", 0.1779, 0.8411, 0.4643], ["O", 0.4267, 0.3279, 0.8241], ["O", 0.0845, 0.2299, 0.7319], ["O", 0.9258, 0.4524, 0.5474], ["O", 0.1388, 0.749, 0.8713], ["Ca", 0.3402, 0.9083, 0.4933], ["O", 0.1426, 0.6178, 0.4342], ["O", 0.4934, 0.8809, 0.4583], ["O", 0.4126, 0.655, 0.5763], ["Ca", 0.2848, 0.6211, 0.9072], ["Ca", 0.598, 0.8547, 0.5117], ["O", 0.4293, 0.3483, 0.6202], ["O", 0.9285, 0.9438, 0.4742], ["Ca", 0.55, 0.8492, 0.8653], ["Si", 0.4377, 0.3911, 0.6661], ["O", 0.7316, 0.519, 0.7319], ["O", 0.2874, 0.846, 0.56], ["O", 0.5269, 0.2261, 0.5707], ["Ca", 0.7532, 0.2652, 0.941], ["O", 0.6291, 0.8024, 0.8091], ["Si", 0.328, 0.3748, 0.4889], ["Si", 0.838, 0.3479, 0.5572], ["O", 0.5815, 0.7033, 0.6962], ["Ca", 0.2195, 0.1309, 0.8358], ["Ca", 0.8468, 0.2638, 0.7955], ["O", 0.8933, 0.2321, 0.538], ["Ca", 0.6244, 0.3815, 0.5968], ["O", 0.412, 0.877, 0.646]]}, "structure_after_r2scan": {"lattice_angstrom": [[11.81, 0.0, 0.0], [0.0, 11.81, 0.0], [0.0, 0.0, 35.118]], "sites_fractional": [["In", 0.0533, 0.9738, 0.4369], ["In", 0.238, 0.2243, 0.4287], ["In", 0.004, 0.5173, 0.4182], ["In", 0.2272, 0.7482, 0.4152], ["In", 0.5315, 0.0109, 0.4223], ["In", 0.7454, 0.2309, 0.417], ["In", 0.4979, 0.4999, 0.4134], ["In", 0.7105, 0.721, 0.4216], ["P", 0.1231, 0.3635, 0.3839], ["P", 0.3793, 0.1228, 0.3833], ["P", 0.1179, 0.8835, 0.3739], ["P", 0.3741, 0.6343, 0.377], ["P", 0.6245, 0.3665, 0.3781], ["P", 0.8874, 0.1058, 0.3829], ["P", 0.6334, 0.8748, 0.3778], ["P", 0.8633, 0.6271, 0.3784], ["In", 0.9949, 0.2427, 0.3394], ["In", 0.255, 0.0048, 0.3366], ["In", 0.9933, 0.7485, 0.3359], ["In", 0.2457, 0.4948, 0.3391], ["In", 0.4947, 0.2453, 0.3364], ["In", 0.7601, 0.0028, 0.337], ["In", 0.5026, 0.7553, 0.3359], ["In", 0.7484, 0.497, 0.3358], ["P", 0.125, 0.125, 0.2943], ["P", 0.375, 0.375, 0.2943], ["P", 0.125, 0.625, 0.2943], ["P", 0.375, 0.875, 0.2943], ["P", 0.625, 0.125, 0.2943], ["P", 0.875, 0.375, 0.2943], ["P", 0.625, 0.625, 0.2943], ["P", 0.875, 0.875, 0.2943], ["In", 0.0, 0.0, 0.2522], ["In", 0.25, 0.25, 0.2522], ["In", 0.0, 0.5, 0.2522], ["In", 0.25, 0.75, 0.2522], ["In", 0.5, 0.0, 0.2522], ["In", 0.75, 0.25, 0.2522], ["In", 0.5, 0.5, 0.2522], ["In", 0.75, 0.75, 0.2522], ["P", 0.125, 0.375, 0.2102], ["P", 0.375, 0.125, 0.2102], ["P", 0.125, 0.875, 0.2102], ["P", 0.375, 0.625, 0.2102], ["P", 0.625, 0.375, 0.2102], ["P", 0.875, 0.125, 0.2102], ["P", 0.625, 0.875, 0.2102], ["P", 0.875, 0.625, 0.2102], ["In", 0.0, 0.25, 0.1681], ["In", 0.25, 0.0, 0.1681], ["In", 0.0, 0.75, 0.1681], ["In", 0.25, 0.5, 0.1681], ["In", 0.5, 0.25, 0.1681], ["In", 0.75, 0.0, 0.1681], ["In", 0.5, 0.75, 0.1681], ["In", 0.75, 0.5, 0.1681], ["P", 0.125, 0.125, 0.1261], ["P", 0.375, 0.375, 0.1261], ["P", 0.125, 0.625, 0.1261], ["P", 0.375, 0.875, 0.1261], ["P", 0.625, 0.125, 0.1261], ["P", 0.875, 0.375, 0.1261], ["P", 0.625, 0.625, 0.1261], ["P", 0.875, 0.875, 0.1261], ["In", 0.0045, 0.9974, 0.0842], ["In", 0.2504, 0.2515, 0.0837], ["In", 0.9942, 0.5059, 0.0825], ["In", 0.2497, 0.748, 0.082], ["In", 0.4957, 0.0009, 0.0844], ["In", 0.7495, 0.2558, 0.0848], ["In", 0.4967, 0.4997, 0.0846], ["In", 0.7521, 0.7501, 0.0827], ["P", 0.1192, 0.3752, 0.0431], ["P", 0.3736, 0.1253, 0.0402], ["P", 0.1284, 0.8798, 0.0385], ["P", 0.3602, 0.6049, 0.0406], ["P", 0.6331, 0.3903, 0.0422], ["P", 0.8788, 0.1296, 0.0455], ["P", 0.6177, 0.8728, 0.0433], ["P", 0.8782, 0.6351, 0.034], ["In", 0.0095, 0.2394, 0.0016], ["In", 0.2373, 0.018, 0.995], ["In", 0.9813, 0.7932, 0.9937], ["In", 0.222, 0.4953, 0.9941], ["In", 0.5297, 0.2345, 0.0073], ["In", 0.7434, 0.0114, 0.0078], ["In", 0.4959, 0.7302, 0.006], ["In", 0.7191, 0.5363, 0.9948], ["O", 0.0311, 0.025, 0.7399], ["Si", 0.873, 0.693, 0.6571], ["O", 0.9321, 0.5429, 0.4718], ["O", 0.4473, 0.0183, 0.5257], ["Ca", 0.5711, 0.6776, 0.7547], ["Ca", 0.9691, 0.9111, 0.659], ["O", 0.3571, 0.814, 0.9022], ["O", 0.2536, 0.2715, 0.5742], ["Ca", 0.812, 0.7568, 0.8462], ["O", 0.927, 0.7847, 0.53], ["O", 0.2644, 0.9863, 0.6997], ["O", 0.7851, 0.9173, 0.8085], ["O", 0.2006, 0.7418, 0.7948], ["O", 0.6603, 0.1447, 0.9819], ["Si", 0.2805, 0.7381, 0.5469], ["O", 0.352, 0.4544, 0.526], ["O", 0.6056, 0.0401, 0.864], ["Si", 0.0682, 0.1426, 0.7605], ["O", 0.2689, 0.3565, 0.9588], ["O", 0.7757, 0.3516, 0.6021], ["O", 0.9331, 0.6583, 0.8986], ["O", 0.1664, 0.3714, 0.4896], ["Ca", 0.6614, 0.8835, 0.688], ["Ca", 0.699, 0.8269, 0.9376], ["Ca", 0.7748, 0.8401, 0.5868], ["Si", 0.0033, 0.7744, 0.8985], ["Ca", 0.8101, 0.1169, 0.4927], ["O", 0.3154, 0.5281, 0.6615], ["Ca", 0.9442, 0.3965, 0.6427], ["O", 0.8342, 0.9736, 0.6962], ["O", 0.8484, 0.9027, 0.9749], ["Ca", 0.0631, 0.9174, 0.5738], ["O", 0.3591, 0.0781, 0.8555], ["Si", 0.7082, 0.1288, 0.8744], ["Si", 0.8461, 0.8583, 0.5008], ["O", 0.6231, 0.6684, 0.9707], ["Ca", 0.9668, 0.3725, 0.4953], ["O", 0.0875, 0.4939, 0.6149], ["O", 0.1475, 0.9588, 0.6353], ["O", 0.6614, 0.7386, 0.8853], ["O", 0.5271, 0.4362, 0.6717], ["O", 0.844, 0.559, 0.6605], ["O", 0.0288, 0.4598, 0.703], ["Ca", 0.8808, 0.1473, 0.6996], ["Si", 0.5049, 0.4344, 0.8128], ["Ca", 0.4062, 0.9671, 0.5861], ["O", 0.8552, 0.2712, 0.459], ["O", 0.3469, 0.3124, 0.6909], ["O", 0.1692, 0.6565, 0.5506], ["O", 0.5825, 0.6685, 0.5339], ["O", 0.1301, 0.572, 0.9529], ["O", 0.9623, 0.3074, 0.9495], ["O", 0.3714, 0.8222, 0.9789], ["Ca", 0.4519, 0.5933, 0.4947], ["O", 0.9306, 0.4154, 0.7675], ["Si", 0.3029, 0.3824, 0.8598], ["Ca", 0.51, 0.1538, 0.8184], ["O", 0.5803, 0.059, 0.6968], ["O", 0.7555, 0.9359, 0.5249], ["O", 0.3594, 0.1388, 0.6209], ["Si", 0.2458, 0.9023, 0.6631], ["Ca", 0.8952, 0.1447, 0.5915], ["O", 0.5599, 0.6078, 0.6081], ["Si", 0.3989, 0.8873, 0.9395], ["O", 0.9199, 0.8746, 0.8833], ["O", 0.7561, 0.7602, 0.6473], ["O", 0.6001, 0.3432, 0.7993], ["O", 0.7123, 0.2122, 0.7353], ["Ca", 0.261, 0.5619, 0.7952], ["Ca", 0.9625, 0.0134, 0.9311], ["O", 0.6375, 0.2344, 0.8926], ["O", 0.1881, 0.3113, 0.8625], ["Ca", 0.3985, 0.7077, 0.6554], ["O", 0.1655, 0.4201, 0.7629], ["O", 0.056, 0.8198, 0.939], ["O", 0.0709, 0.1034, 0.5646], ["O", 0.9732, 0.2057, 0.6452], ["Ca", 0.7505, 0.5699, 0.5015], ["Ca", 0.5873, 0.3855, 0.7333], ["O", 0.4131, 0.5201, 0.9374], ["O", 0.4867, 0.1918, 0.7477], ["O", 0.3194, 0.0044, 0.9412], ["Ca", 0.2522, 0.4771, 0.5831], ["O", 0.7764, 0.1618, 0.8361], ["Si", 0.3906, 0.3851, 0.9386], ["Ca", 0.0728, 0.6854, 0.4893], ["Ca", 0.6453, 0.5938, 0.6687], ["Si", 0.5279, 0.698, 0.5755], ["Si", 0.3759, 0.249, 0.5939], ["O", 0.9751, 0.7675, 0.8046], ["O", 0.6364, 0.1266, 0.455], ["Si", 0.1, 0.7986, 0.82], ["O", 0.1023, 0.1126, 0.9734], ["O", 0.2776, 0.5167, 0.8581], ["O", 0.3827, 0.3351, 0.8948], ["Ca", 0.9247, 0.0332, 0.841], ["O", 0.5604, 0.8312, 0.5817], ["O", 0.6088, 0.5953, 0.449], ["O", 0.9628, 0.7274, 0.6236], ["Ca", 0.1331, 0.2391, 0.921], ["Ca", 0.8943, 0.8747, 0.7483], ["Si", 0.668, 0.9042, 0.7847], ["O", 0.3689, 0.4585, 0.4532], ["O", 0.8961, 0.9628, 0.603], ["Ca", 0.2069, 0.9368, 0.7572], ["Ca", 0.4012, 0.1127, 0.6842], ["O", 0.1564, 0.1001, 0.4612], ["O", 0.8036, 0.0893, 0.9058], ["O", 0.9296, 0.7324, 0.6981], ["Ca", 0.1306, 0.5954, 0.6688], ["O", 0.6196, 0.0328, 0.7724], ["O", 0.3344, 0.7342, 0.5046], ["Ca", 0.2261, 0.9505, 0.8811], ["O", 0.212, 0.7729, 0.6754], ["Ca", 0.5064, 0.1857, 0.5086], ["O", 0.3433, 0.255, 0.4813], ["Ca", 0.5986, 0.5645, 0.9057], ["Ca", 0.4757, 0.1306, 0.9089], ["Ca", 0.9968, 0.6063, 0.5765], ["Si", 0.0446, 0.39, 0.7429], ["O", 0.7695, 0.7674, 0.4761], ["O", 0.7047, 0.8287, 0.7476], ["O", 0.2057, 0.1395, 0.7684], ["O", 0.4533, 0.5009, 0.7746], ["Ca", 0.1476, 0.1529, 0.6215], ["O", 0.0844, 0.083, 0.8869], ["Si", 0.6045, 0.1235, 0.7364], ["Ca", 0.9546, 0.5032, 0.9356], ["O", 0.5378, 0.5129, 0.8475], ["Ca", 0.1793, 0.1864, 0.5221], ["O", 0.0005, 0.1639, 0.7996], ["O", 0.5291, 0.924, 0.9328], ["O", 0.7583, 0.4694, 0.9428], ["Ca", 0.3134, 0.2979, 0.7539], ["O", 0.6773, 0.4122, 0.5366], ["O", 0.1261, 0.9357, 0.8198], ["O", 0.4877, 0.3017, 0.9554], ["Ca", 0.8708, 0.562, 0.7295], ["O", 0.1553, 0.8445, 0.4621], ["O", 0.3841, 0.3492, 0.8217], ["O", 0.0398, 0.2507, 0.7316], ["O", 0.8857, 0.4736, 0.5471], ["O", 0.1141, 0.765, 0.8678], ["Ca", 0.3129, 0.9258, 0.4895], ["O", 0.1361, 0.6165, 0.435], ["O", 0.4714, 0.8889, 0.4571], ["O", 0.3824, 0.6879, 0.576], ["Ca", 0.2641, 0.6363, 0.9095], ["Ca", 0.573, 0.8733, 0.5113], ["O", 0.3929, 0.3698, 0.6185], ["O", 0.9154, 0.9509, 0.4747], ["Ca", 0.5274, 0.8628, 0.865], ["Si", 0.3929, 0.4144, 0.6642], ["O", 0.6885, 0.5426, 0.7318], ["O", 0.2514, 0.8699, 0.5558], ["O", 0.4892, 0.2469, 0.5688], ["Ca", 0.7559, 0.2696, 0.9406], ["O", 0.5677, 0.8312, 0.804], ["Si", 0.3049, 0.3905, 0.4885], ["Si", 0.7951, 0.3708, 0.5567], ["O", 0.5363, 0.7259, 0.6954], ["Ca", 0.1806, 0.1454, 0.834], ["Ca", 0.8011, 0.2866, 0.7923], ["O", 0.8478, 0.2531, 0.5386], ["Ca", 0.582, 0.4087, 0.5944], ["O", 0.369, 0.8945, 0.6424]]}, "definitions": "The barrier for holes is the channel's valence edge less the insulator's, and that for electrons is the insulator's conduction edge less the channel's. By our own rule, the glass's valence edge passes over one filled level for every 20 anions, which in oxides usually puts it 0.2 to 0.7 eV under the highest, and with nitrogen can put it further. Its conduction edge passes over up to as many empty levels that are spread over fewer than ten atoms.", "run_times": ["r²SCAN and HSE06 on the channel's crystal in our DFT code (8 atoms): 28 s on 16 vCPUs (AMD EPYC).", "melt, quench and vibrations of the glass with PET-MAD, 6 runs (115 atoms): 1,193 to 2,113 s each on 4 vCPUs (Intel Xeon).", "r²SCAN relaxation of the glass in our DFT code, 6 runs (115 atoms): 186 to 749 s each on 16 vCPUs (AMD EPYC).", "levels of the glass in our DFT code, once with HSE06 and twice with dielectric-dependent PBE0, 6 runs (115 atoms): 310 to 515 s each on 16 vCPUs (AMD EPYC).", "melt and quench of the insulator on the channel with PET-MAD, 10 runs (254 atoms): 796 to 2,909 s each on 16 vCPUs (AMD EPYC, Intel Xeon).", "r²SCAN relaxation of the stack in our DFT code, 10 runs (254 atoms): 269 to 542 s each on 16 vCPUs (AMD EPYC, Intel Xeon)."]}